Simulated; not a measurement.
{"formula": "ZnPtSbO6", "space_group": "P-31c", "property": "electric field gradients and quadrupole couplings", "method": {"name": "r²SCAN", "program": "dft", "known_error": "In our tests on 74 crystals, none a known magnet or with a U, 83 quadrupole couplings lay typically 10% from the measured ones, but small ones can be far off, and in four salts with nearly degenerate d orbitals Fe's Mössbauer splittings were mostly 1.6 to 3 times too large."}, "notes": ["The gradients are for atoms at rest. Vzz is the tensor's principal value of largest size. A coupling is the size of eQVzz/h, for the isotope's tabulated quadrupole moment Q (Stone, IAEA, INDC(NDS)-0833, 2021).", "Spin–orbit coupling is left out, which can move the gradients at and beside Pt and Sb. In our tests it moved some heavy elements' by next to nothing, and Bi's in Bi₂Se₃ by over half.", "The gradients are those of the magnetic state, whose order, uneven filling of the orbitals or slight distortion can give a site a gradient or an asymmetry that the structure's symmetry forbids. Where it makes a site's atoms differ, the largest is given. An NQR line leaves out the hyperfine field of that order, which would split it.", "The remaining notes are on the crystal's structure and ground state.", "Without a U, r²SCAN can turn an insulating oxide or halide with moments into a metal.", "r²SCAN can give a metal moments that are too large, or that the real one lacks, and can choose the wrong order."], "caution": "Some of these results are doubtful; see the notes after them.", "structure": {"cell": {"a": 5.179, "c": 8.751}, "sites": [["Zn", "2b", 0, 0, 0], ["Pt", "2c", "1/3", "2/3", 0.25], ["Sb", "2d", "2/3", "1/3", 0.25], ["O", "12i", 0.0022, 0.3493, 0.1299]], "relaxed_in": "r²SCAN", "starting_structure": "a calculated one from the Alexandria database"}, "values": {"sites": {"Zn": {"Vzz_1e21_V_per_m2": 0.09, "asymmetry": 0.0, "isotope": "67Zn", "quadrupole_coupling_size_MHz": 0.265, "highest_NQR_line_MHz": 0.08}, "Pt": {"Vzz_1e21_V_per_m2": null}, "Sb": {"Vzz_1e21_V_per_m2": 7.61, "asymmetry": 0.0, "Vzz_axis": "along c", "isotope": "121Sb", "quadrupole_coupling_size_MHz": 100.0, "highest_NQR_line_MHz": 30.0}, "O": {"Vzz_1e21_V_per_m2": -11.0, "asymmetry": 0.52, "isotope": "17O", "quadrupole_coupling_size_MHz": 6.81, "highest_NQR_line_MHz": 1.95}}}, "ground_state": {"method": "r²SCAN", "program": "dft", "energy_above_hull_meV_per_atom": 104, "magnetic_order": "ferromagnetic"}, "notes_on_the_results": {"notes": ["In 10²¹ V/m², Vzz comes out as +6.62 (asymmetry 0.00) at Pt. That isn't given as a value, since it's what is left of large parts that cancel, on which our codes have disagreed.", "By Löwdin's projections, Sb's p orbital along the axis of Vzz holds 0.56 electrons, and the two across it 0.59 each on average. These counts move charge from anions to cations, so they compare only between sites with like neighbours, and to about 0.03 electron. In our tests an imbalance of under 0.2 electron followed the gradient poorly.", "At Zn and O, a coarser mesh of k-points may change the gradient by up to a quarter, or by 0.04 × 10²¹ V/m² where it is small.", "The remaining notes are on the crystal's structure and ground state.", "The Pt ions lie on a symmetry axis and, by a rough count from the net moment, may have their d level partly filled. Uniform strains that split it led to no clearly lower state, but no run started from a Jahn–Teller distortion that alternates from ion to ion. So r²SCAN could have missed a gap that needs such a distortion, or an order of the orbitals or charges.", "Spin–orbit coupling takes the ground state's density of states at the Fermi level from 0.34 to 0.55 per eV per atom. So large a change may come from a sharp peak, and is then unreliable.", "Spin–orbit coupling takes the ground state's largest spin moment from 0.24 to 0.13 μB."]}, "run_times": {"this_property": ["r²SCAN single point with electric field gradients, 2 runs (18 atoms, spin-polarised): 29 s (600 k-points) and 49 s (1,152 k-points) on 16 vCPUs (AMD EPYC).", "r²SCAN single point (18 atoms, 600 k-points, spin-polarised): 36 s on 16 vCPUs (AMD EPYC).", "Together these used 30 vCPU-minutes."]}}